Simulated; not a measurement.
{"series": "Capture at the levels of Sb_Cd in zinc-blende CdTe", "what_changes": "the charge", "about": "These values are gathered from the members' own records, and the series may have further members that aren't given here. A pair of members is compared in the methods that have both. The methods disagree on it if two put it in opposite orders, each by more than any stated margin, and it's otherwise too close to tell if one is within that margin. Signs are counted likewise. A percentage is null where the mean size is within the margin. Agreement between methods doesn't show that they're right.", "quantities": [{"quantity": "the level above the valence band, in eV", "methods_and_checks": ["DFT, in supercells of 120 to 224 sites, with the screened hybrid HSE06, r²SCAN with 1/ε∞ of exact exchange (DD-r²SCAN), the middle-range hybrid HISS and plain r²SCAN. Each has its own band edges and its own curves, along the line between the two charges' minima. A small v is a vacancy. HSE06's levels passed their lab check, missing 55 measured ones, mostly in Si, Ge and GaN, by 0.13 eV on average (10% of the gap), while HISS's and r²SCAN's failed it. HSE06's differences within a host missed by 0.14 eV, nearly their own mean size, its only three in oxides were about 0.4 eV too shallow, and no gate oxide or silicon nitride was checked."], "members": [{"member": "(+2/+1)", "note": "It's outside the gap in r²SCAN.", "HSE06": 0.07, "DD-r²SCAN": 0.18, "HISS": 0.23, "r²SCAN": -0.15}, {"member": "(+1/0)", "note": "Its own record has further notes.", "DD-r²SCAN": 1.41, "HISS": 1.48, "r²SCAN": 1.11}]}, {"quantity": "the mean of the two charges' relaxation energies, in eV", "methods_and_checks": ["DFT, in supercells of 120 to 224 sites, with the screened hybrid HSE06, r²SCAN with 1/ε∞ of exact exchange (DD-r²SCAN), the middle-range hybrid HISS and plain r²SCAN. Each has its own band edges and its own curves, along the line between the two charges' minima. A small v is a vacancy. These missed their lab check: 20 in HSE06, mostly in GaN, were too large by 0.17 eV on average (53% of their mean), as an offset and not a factor, though changes within a host were good to 28%."], "members": [{"member": "(+2/+1)", "HSE06": 0.22, "DD-r²SCAN": 0.23, "HISS": 0.25, "r²SCAN": 0.18}, {"member": "(+1/0)", "note": "Its own record has further notes. HSE06's, DD-r²SCAN's, HISS's and r²SCAN's rest on an extended curve.", "HSE06": 0.74, "DD-r²SCAN": 0.78, "HISS": 0.8, "r²SCAN": 0.69}], "agreement": {"margin": 0.03, "all methods": {"on_each_member's_sign": {"disagree": 0}, "on_each_pair's_order": {"disagree": 0}}, "DD-r²SCAN against HSE06": {"on_each_member's_sign": {"disagree": 0}, "on_each_pair's_order": {"disagree": 0}, "mean_difference": 0.025, "mean_absolute_difference_as_percent_of_the_mean_size": 5.2, "mean_absolute_difference_in_changes_between_members_as_percent_of_their_mean_size": 5.8}, "HISS against HSE06": {"on_each_member's_sign": {"disagree": 0}, "on_each_pair's_order": {"disagree": 0}, "mean_difference": 0.045, "mean_absolute_difference_as_percent_of_the_mean_size": 9.4, "mean_absolute_difference_in_changes_between_members_as_percent_of_their_mean_size": 5.8}, "r²SCAN against HSE06": {"on_each_member's_sign": {"disagree": 0}, "on_each_pair's_order": {"disagree": 0}, "mean_difference": -0.045, "mean_absolute_difference_as_percent_of_the_mean_size": 9.4, "mean_absolute_difference_in_changes_between_members_as_percent_of_their_mean_size": 1.9}}}, {"quantity": "the classical barrier to capturing an electron, in eV, where the level is in the gap and the curves give one under 2.5", "methods_and_checks": ["DFT, in supercells of 120 to 224 sites, with the screened hybrid HSE06, r²SCAN with 1/ε∞ of exact exchange (DD-r²SCAN), the middle-range hybrid HISS and plain r²SCAN. Each has its own band edges and its own curves, along the line between the two charges' minima. A small v is a vacancy. These missed their lab check: half of 16 in HSE06 were 0.12 to 2.3 eV where the measured activation energy is under 0.09, so a high one doesn't show that the real capture is slow."], "members": [{"member": "(+2/+1)", "note": "HSE06's rests on an extended curve."}, {"member": "(+1/0)", "note": "Its own record has further notes.", "DD-r²SCAN": 0.06, "HISS": 0.06}]}]}